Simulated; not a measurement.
{"formula": "CoRuRh6", "space_group": "P4/mmm", "property": "orbital make-up of the electronic states", "method": {"name": "r²SCAN, with Löwdin's projections of the states", "program": "our DFT code", "known_error": "In our tests on 61 crystals, our DFT code and VASP agreed within 0.05 eV on a centre and 1 point on a share nine times in ten, but another choice of orbitals often changes a share by 10 to 60% of itself, and typically moves a centre by 0.1 eV, or by 0.3 for an early metal's d and 0.7 for a metal's p."}, "notes": ["Our DFT code projects the states on free atoms' orbitals, made orthogonal by Löwdin's method, and our own script averages over energy, so counts and shares are approximate.", "A shell's centre is the mean energy of the middle 80% of its filled states, over all its element's atoms, and its marks are the means around their 10% and 90% points. Its count includes its share of the bonds, so a formally empty shell has one too.", "Energies are from the Fermi level, and states are counted down to −12 eV. A shell may have gaps between its marks, so its centre is a mean and needn't be a level. Weight in a distant band can pull a mark far out, and the centre too.", "Densities of states are of both spins, and are converged to about 5%, except beside narrow peaks and in dips. Those at the Fermi level are averaged over about 0.1 eV, so beside a steep edge they take in its tail.", "The rest of the states lies in shells that aren't named, such as most elements' outer s, or in no orbital, as between the atoms. Most metals' empty p shells aren't projected on, so their neighbours' counts and shares take in part of that weight.", "The remaining notes are on the crystal's structure and ground state.", "r²SCAN puts the magnetic metals Cr, Fe and Co too low in energy beside many of their compounds, so one that has been made can seem unstable, most of all where that element is among its competing phases.", "A non-collinear magnetic order, of which none was calculated, may be lower.", "r²SCAN can give a metal moments that are too large, or that the real one lacks, and can choose the wrong order."], "structure": {"cell": {"a": 5.35, "c": 3.757}, "sites": [["Co", "1a", 0, 0, 0], ["Ru", "1c", 0.5, 0.5, 0], ["Rh", "2f", 0, 0.5, 0], ["Rh", "4k", 0.2498, 0.2498, 0.5]], "relaxed_in": "r²SCAN", "starting_structure": "a calculated one from the Alexandria database"}, "values": {"filled_shells": {"Co 3d": {"electrons_per_atom": 7.6, "centre_eV": -2.78, "lower_mark_eV": -5.0, "upper_mark_eV": -0.5}, "Ru 4d": {"electrons_per_atom": 7.1, "centre_eV": -3.18, "lower_mark_eV": -5.6, "upper_mark_eV": -0.6}, "Rh 4d": {"electrons_per_atom": 8.2, "centre_eV": -3.13, "lower_mark_eV": -5.5, "upper_mark_eV": -0.8}}, "states_at_the_fermi_level_per_eV_per_atom": 0.95, "mean_states_per_eV_per_atom_in_ranges_from_the_fermi_level": {"−1.5 to 0 eV": 1.27, "−0.3 to 0 eV": 1.1, "0 to 0.3 eV": 0.96, "0 to 1.5 eV": 1.13}, "shares_at_the_fermi_level_percent": {"Rh 4d": 66, "Co 3d": 14, "Ru 4d": 14, "the rest": 6}, "states_at_the_fermi_level_per_eV_per_atom_of_its_element": {"Co 3d": 1.06, "Ru 4d": 1.05, "Rh 4d": 0.85}}, "ground_state": {"method": "r²SCAN", "program": "our DFT code", "energy_above_hull_meV_per_atom": 27, "magnetic_order": "antiferromagnetic"}, "notes_on_the_results": {"notes": ["Within 1.5 eV of the Fermi level the density of states, per eV and atom and averaged over about 0.1 eV, is highest (1.72) at +0.70 eV. Within 1.5 eV of the Fermi level it is lowest (0.33) at the upper end of that range."]}, "run_times": {"this_property": ["Our DFT code, r²SCAN single point with density of states (16 atoms, 250 k-points, 1,458-point k-mesh for the density of states, spin-polarised): 49 s on 16 vCPUs (AMD EPYC)."]}}